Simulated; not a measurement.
{"formula": "GeSb4S7", "space_group": "P2_1/m", "property": "point defect", "of": {"defect": "interstitial S"}, "method": {"name": "HSE06 supercell at one k-point, with the atoms held where r²SCAN+rVV10 left them after a search in PBEsol, and corrected for its size", "program": "VASP 6.6.1, with our DFT code for the band gap and the permittivities, and pydefect 0.10.1 for the correction", "known_error": "This sort of defect wasn't checked systematically, but donors' levels deeper than 0.1 eV were 0.3 eV from measured ones on average, and anion vacancies' 0.5 eV."}, "notes": ["Charges from +2 to −2 were calculated, in a supercell of 72 atoms whose images lie 11.3 Å apart. There, at one mean-value k-point, away from Γ, VASP relaxed 16 defect structures with PBEsol, and then, with r²SCAN+rVV10, the best at each charge that the defect held. A relaxation stops, often at its first step in the second functional, once it is predicted to gain under 4 meV more in the first or 8 meV in the second, and that gain is counted. One that runs out of steps may have up to 50 meV left. The size correction (after Kumagai and Oba) uses a static permittivity of 11 to 90 by axis.", "Only its likeliest places were calculated, so a lower one may have been missed. Only the nearest neighbours are listed, so longer bonds may be left out.", "The remaining notes are on the crystal's structure and ground state.", "The gap in r²SCAN+rVV10 is typically 20 to 30% too narrow, by our tests."], "caution": "The crystal's structure or ground state is in some doubt; see the notes after the results.", "structure": {"cell": {"a": 11.343, "b": 3.814, "c": 13.97, "beta": 104.97}, "sites": [["Ge", "2e", 0.1377, 0.25, 0.2924], ["Sb", "2e", 0.4245, 0.25, 0.8759], ["Sb", "2e", 0.555, 0.25, 0.613], ["Sb", "2e", 0.8378, 0.25, 0.0272], ["Sb", "2e", 0.8479, 0.25, 0.4515], ["S", "2e", 0.0099, 0.25, 0.6088], ["S", "2e", 0.026, 0.25, 0.8923], ["S", "2e", 0.261, 0.25, 0.4617], ["S", "2e", 0.3926, 0.25, 0.0434], ["S", "2e", 0.5409, 0.25, 0.3172], ["S", "2e", 0.7386, 0.25, 0.7524], ["S", "2e", 0.7467, 0.25, 0.1744]], "relaxed_in": "r²SCAN+rVV10", "starting_structure": "a guess, made by putting other elements into another crystal's structure, and relaxing or resizing it with learned potentials"}, "values": {"host_band_gap_eV": 1.63, "stable_charges": [2, 0, -2], "transition_levels": [{"charges": "+2/0", "above_valence_band_eV": 0.55, "below_conduction_band_eV": 1.08}, {"charges": "0/-2", "above_valence_band_eV": 1.08, "below_conduction_band_eV": 0.55}]}, "ground_state": {"method": "r²SCAN+rVV10", "program": "our DFT code", "energy_above_hull_meV_per_atom": 25, "magnetic_order": "none"}, "notes_on_the_results": {"notes": ["VASP then ran HSE06 on six of the defect's structures and on the perfect cell, with the atoms held. Those are the states that were stable in r²SCAN or might become so, and the hybrid hasn't tested any other charge. The valence-band top is the perfect cell's highest level, moved by r²SCAN's step from its k-point to the true top, and the gap of 1.6 eV is HSE06's by our DFT code. These values leave out spin–orbit coupling, which narrows the ground state's gap by 0.03 eV.", "As the Fermi level rises through the gap, the defect's charge goes from +2 to 0, then −2. (+2/0) lies 0.55 eV above the valence-band top and 1.08 eV below the conduction-band bottom. It takes more than one electron at once (negative U), and there the charge +1 lies 0.21 eV higher. (0/−2) lies 1.08 eV above the valence-band top and 0.55 eV below the conduction-band bottom. It takes more than one electron at once (negative U), and there the charge −1 lies 0.49 eV higher.", "Counting from the valence-band top, the study from r²SCAN+rVV10's energies, in the same gap, has (+2/0) at 0.51 eV; (0/−2) at 0.95 eV.", "At a charge of −2, it has 4 Sb at 2.54 to 2.82 Å and 2 S at 2.91 to 2.95 Å. At a charge of 0, it has 1 S at 2.06 Å, and one S atom has moved 1.1 Å away from it. At a charge of +2, it has 2 S at 2.07 Å.", "The remaining notes are on the crystal's structure and ground state.", "Learned potentials relaxed some other structures of this formula and put them higher, and DFT didn't calculate them, so one may still be lower."]}, "run_times": {"this_property": ["Our DFT code, r²SCAN single point (24 atoms, 18 k-points): 16 s on 4 vCPUs (AMD EPYC).", "Our DFT code, r²SCAN single point (24 atoms, 72 k-points): 10 s on 16 vCPUs (AMD EPYC).", "Our DFT code, r²SCAN single point with band energies, 3 runs (24 atoms): from 12 s (42 k-points, bands at 4 k-points) to 15 s (18 k-points, bands at 26 k-points) on 16 vCPUs (AMD EPYC), summing to 42 s.", "Our DFT code, HSE06 single point with band energies (24 atoms, 30 k-points, bands at 4 k-points): 5.1 min on 32 vCPUs (AMD EPYC).", "Our DFT code, r²SCAN DFPT Γ-point phonons, permittivity and Born charges with their ground state (24 atoms, 42 k-points, further k-points of its own for the field's response): 3.6 min on 16 vCPUs (AMD EPYC).", "Our DFT code, r²SCAN DFPT Γ-point phonons with their ground state (24 atoms, 160 k-points): 11 min on 16 vCPUs (AMD EPYC).", "pydefect, finite-size charge corrections, 27 runs: 2 to 6 s each on 4 vCPUs, summing to 85 s.", "Its runs, timed or not, include those on the perfect crystal, and the semilocal search for the defect's structures."]}}